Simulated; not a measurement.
{"formula": "Rb2BaCdF6", "space_group": "P2_1/c", "property": "orbital make-up of the electronic states", "method": {"name": "r²SCAN, with Löwdin's projections of the states", "program": "our DFT code", "known_error": "In our tests on 61 crystals, our DFT code and VASP agreed within 0.05 eV on a centre and 1 point on a share nine times in ten, but another choice of orbitals often changes a share by 10 to 60% of itself, and typically moves a centre by 0.1 eV, or by 0.3 for an early metal's d and 0.7 for a metal's p."}, "notes": ["Our DFT code projects the states on free atoms' orbitals, made orthogonal by Löwdin's method, and our own script averages over energy, so counts and shares are approximate.", "A shell's centre is the mean energy of the middle 80% of its filled states, over all its element's atoms, and its marks are the means around their 10% and 90% points. Its count includes its share of the bonds, so a formally empty shell has one too.", "What a shell has below the lowest energy that is counted, as in the 2s bands of N, O and F, is left out, so its count can be short.", "In our tests against measurement (in arXiv:1505.05245 and arXiv:2007.11150), r²SCAN put the d states of Zn and Cd 1.6 to 3.2 eV too high.", "The shares of the highest filled and the lowest empty state are means over any states that are degenerate with them. Those within 0.3 eV can differ, since a flatter band nearby can outweigh that state.", "The empty d shell of Ba is projected on for the shares, and not for the counts.", "The d shell of Ba is wide enough to take in part of the neighbours' states, so its weight in the filled states can be too high.", "These states are calculated without spin–orbit coupling, which would split Ba 5p and Rb 4p.", "The remaining notes are on the crystal's structure and ground state.", "The gap of a halide in r²SCAN is typically 25 to 35% too narrow, by our tests."], "caution": "Some of these results are doubtful; see the notes after them.", "structure": {"cell": {"a": 6.497, "b": 6.645, "c": 11.212, "beta": 124.61}, "sites": [["Rb", "4e", 0.2657, 0.0456, 0.751], ["Ba", "2a", 0, 0, 0], ["Cd", "2d", 0.5, 0, 0.5], ["F", "4e", 0.1758, 0.0354, 0.2688], ["F", "4e", 0.2746, 0.6946, 0.0479], ["F", "4e", 0.3627, 0.2264, 0.0531]], "relaxed_in": "r²SCAN", "starting_structure": "a calculated one from the Alexandria database"}, "values": {"filled_shells": {"Rb 4p": {"electrons_per_atom": 6.0, "centre_eV": -7.71, "lower_mark_eV": -7.8, "upper_mark_eV": -7.6}, "Ba 5p": {"electrons_per_atom": 5.9, "centre_eV": -9.07, "lower_mark_eV": -9.1, "upper_mark_eV": -7.2}, "Cd 4d": {"electrons_per_atom": 10.0, "centre_eV": -4.6, "lower_mark_eV": -4.9, "upper_mark_eV": -2.3}, "F 2p": {"electrons_per_atom": 5.8, "centre_eV": -1.27, "lower_mark_eV": -2.7, "upper_mark_eV": -0.6}}, "shares_within_0.3_eV_of_the_valence_band_top_percent": {"F 2p": 78, "Cd 4d": 17, "Ba 5d": 1, "the rest": 4}, "shares_within_0.3_eV_of_the_conduction_band_bottom_percent": {"F 2p": 5, "the rest": 94}, "shares_of_the_highest_filled_state_percent": {"F 2p": 79, "Cd 4d": 17, "the rest": 4}, "shares_of_the_lowest_empty_state_percent": {"F 2p": 4, "the rest": 96}}, "ground_state": {"method": "r²SCAN", "program": "our DFT code", "energy_above_hull_meV_per_atom": 55, "magnetic_order": "none"}, "notes_on_the_results": {"notes": ["Energies are from the valence-band top, and states are counted down to −12 eV, or −17 for Rb 4p, Ba 5p and Cd 4d. A shell may have gaps between its marks, so its centre is a mean and needn't be a level. Weight in a distant band can pull a mark far out, and the centre too.", "The highest energy at which Rb 4p holds most of the states is −7.62 eV, and the next band begins 2.60 eV above that. The highest energy at which Ba 5p holds most of the states is −9.02 eV, and the next band begins 1.15 eV above that.", "The rest of the states lies in shells that aren't named, such as most elements' outer s, or in no orbital, as between the atoms. At the conduction-band bottom it is so large that the named shells are a poor description. Most metals' empty p shells aren't projected on, so their neighbours' counts and shares take in part of that weight."]}, "run_times": {"this_property": ["Our DFT code, r²SCAN single point with density of states, 2 runs (20 atoms, 48 k-points, 486-point k-mesh for the density of states): 53 to 96 s each on 16 vCPUs (Intel Xeon).", "Of these, the runs added for the analysis of the shells (methods run: r²SCAN) used 14 vCPU-minutes.", "Of these, the runs added for the analysis of the band edges (methods run: r²SCAN) used 26 vCPU-minutes.", "A calculation may also rest on runs that weren't added for it."]}}